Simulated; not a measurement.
{"formula": "CoP3", "space_group": "Im-3", "property": "the formation energy and the cohesive energy", "method": {"name": "the RPA on formation and cohesion, starting from the crystal as relaxed in r²SCAN", "program": "VASP 6.6.1", "as_run": ["VASP calculated the energy by the RPA, with exact exchange, on r²SCAN's orbitals, for the structure that r²SCAN relaxed, and moved no atom."], "by_quantity": ["formation energy: RPA; from ferromagnetic hcp Co", "cohesive energy: RPA"], "in_general": "Exact exchange plus correlation in the random-phase approximation (RPA), on r²SCAN's orbitals, for the relaxed crystal, its elements and most free atoms, without vibrations. It takes metals and magnets. In our tests it missed 41 measured formation enthalpies by 0.05 eV per atom on average, and r²SCAN by 0.07. Twelve light insulators' cohesive energies were 0.1 to 0.4 eV per atom below the measurements in Goldzak et al. (2022). VASP gives the exchange and correlation energies. In a second check, our DFT code repeats them for the crystal and most elements, but no free atom. Our own scripts combine and extrapolate runs with several cutoffs, k-meshes, boxes and frozen cores.", "caveats": ["The error is judged from the changes with the k-mesh and from tests against a second program. The cohesive energy's error also has an allowance for the free atoms, which is largest, and partly a guess, for an open d shell. Both errors leave out the RPA's own error.", "The RPA's orbitals, r²SCAN's and not PBEsol's, were chosen here partly because they matched measured energies and volumes slightly better, in tests that may have included this crystal."]}, "notes": ["VASP calculated the energy by the RPA, with exact exchange, on r²SCAN's orbitals, for the structure that r²SCAN relaxed, and moved no atom.", "The error is judged from the changes with the k-mesh and from tests against a second program. The cohesive energy's error also has an allowance for the free atoms, which is largest, and partly a guess, for an open d shell. Both errors leave out the RPA's own error. Between two forms of one formula the elements cancel, which usually leaves an error of 0.01 to 0.025 eV per atom. The calculations went as far as 27 k-points for CoP₃."], "structure": {"cell": {"a": 7.69}, "sites": [["Co", "8c", 0.25, 0.25, 0.25], ["P", "24g", 0, 0.1455, 0.3479]], "relaxed_in": "r²SCAN", "starting_structure": "a measured one from the Crystallography Open Database"}, "values": {"formation_energy_by_the_RPA_in_eV_per_atom": "-0.48 (from ferromagnetic hcp Co)", "cohesive_energy_by_the_RPA_in_eV_per_atom": 4.04}, "notes_on_the_results": {"notes": ["Formation energy by the RPA: −0.48 ± 0.04 eV per atom, from ferromagnetic hcp Co (space group P6_3/mmc) and black P (space group Cmce), whose energies were found beforehand. r²SCAN makes the moments of metallic Co too large, so the magnetic part of its energy is the RPA's on PBEsol's orbitals, which in VASP raises the metal's energy by 0.09 eV for each Co atom. Solid Co and P are as r²SCAN+rVV10 relaxed them.", "r²SCAN itself gives a formation energy of −0.511 eV per atom, from ferromagnetic fcc Co (space group Fm-3m, lower in r²SCAN than its usual form). From the RPA's forms of the elements it would give about −0.52.", "Cohesive energy by the RPA: 4.04 ± 0.16 eV per atom, from free atoms, without zero-point motion. For comparison, it gives 4.2 ± 0.6 for ferromagnetic hcp Co and 3.34 for black P, in eV per atom.", "r²SCAN itself gives a cohesive energy of 4.23 eV per atom. On the same structure as the RPA, exact exchange alone gives −0.8 eV per atom, so that without correlation the crystal wouldn't be bound."], "on_the_method": {"uncertainty_of_the_calculation": {"formation energy": "0.04 eV per atom", "cohesive energy": "0.16 eV per atom"}}}, "run_times": {"this_calculation": ["Choice of k-meshes: 1 s on 4 vCPUs (Intel Xeon).", "VASP, r²SCAN ground state (16 atoms, 12×12×12 k-mesh): 8.2 min on 16 vCPUs (Intel Xeon).", "VASP, RPA@r²SCAN total energy with its ground state (16 atoms, 2×2×2 k-mesh, 460 eV cutoff, all bands, 307 eV response cutoff): 2.0 h on 32 vCPUs (AMD EPYC).", "VASP, RPA@r²SCAN total energy at reduced cutoffs with its ground state, 3 runs (16 atoms, 380 eV cutoff, bands to 220 eV, 150 eV response cutoff): from 6.1 min (2×2×2 k-mesh) to 35 min (3×3×3 k-mesh) on 32 vCPUs, summing to 55 min.", "Together these used 94 vCPU-hours."]}}